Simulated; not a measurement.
{"formula": "CsTiSe2", "space_group": "C2/c", "property": "refractive index and optical absorption", "method": {"name": "r²SCAN+rVV10 by independent particles, moved to HSE06's gap, without excitons, local fields, phonons or spin–orbit coupling", "program": "dft", "known_error": "We have no test on magnets, and in our tests on 54 other crystals with direct gaps over 1.2 eV, it missed the refractive index measured below the gap by 3% on average."}, "notes": ["In a magnet one shift for all transitions is crude, and those within an ion's own shell, which colour many such crystals, are missing.", "HSE06 can hold up moments and open a false gap in a compound that is really a metal, as many with one d electron or a mixed valence are.", "The onsets share the error of HSE06's gap. In our tests on 44 magnetic insulators of 3d metals, HSE06 missed the measured gap, mostly an edge of absorption, by 0.7 eV on average, and was usually too wide.", "The remaining notes are on the crystal's structure and ground state.", "Without a U, the gap in r²SCAN+rVV10 of a compound with moments on an open d shell can be several times too narrow.", "r²SCAN+rVV10 can choose the wrong magnetic order, or give one to a crystal that really has none."], "caution": "Some of these results are doubtful; see the notes after them.", "structure": {"cell": {"a": 7.704, "b": 12.7, "c": 6.104, "beta": 112.9}, "sites": [["Cs", "4e", 0, 0.1485, 0.25], ["Ti", "4e", 0, 0.5033, 0.25], ["Se", "8f", 0.1954, 0.395, 0.1026]], "relaxed_in": "r²SCAN+rVV10", "starting_structure": "a calculated one from the Open Quantum Materials Database"}, "values": {"refractive_index_at_long_wavelengths": 2.18, "electronic_permittivity": 4.75, "refractive_index_at_589_nm": 2.34, "refractive_index_at_589_nm_by_polarisation": {"along b": 2.12, "perpendicular to the bc plane": 2.18, "along c": 2.68}, "birefringence_at_long_wavelengths": 0.406, "birefringence_at_589_nm": 0.558, "abbe_number": null, "onset_of_direct_absorption_at_1_per_μm_eV": 2.04, "onset_above_band_gap_eV": 0.15, "onset_of_direct_absorption_at_10_per_μm_eV": 3.1, "direct_absorption_at_589_nm_per_μm": 0.53, "efficiency_of_an_ideal_solar_cell_0.5_μm_thick_by_direct_absorption_percent": 12.0}, "ground_state": {"method": "r²SCAN+rVV10", "program": "dft", "energy_above_hull_meV_per_atom": 12, "magnetic_order": "antiferromagnetic", "kind_of_order_is_decided_in_this_method": false}, "notes_on_the_results": {"notes": ["Every transition is moved up by 1.01 eV, which makes the least direct gap 2.04 eV, as in HSE06. The band gap in HSE06 is 1.90 eV, and without phonons nothing is absorbed between the two.", "The transition across r²SCAN+rVV10's least direct gap is weak: its Kane energy 2|p|²/m is 0.01 eV, as a mean over polarisations. The first transition at that point whose mean Kane energy is 1 eV or more lies 1.23 eV higher.", "Some polarisation reaches 1 per μm at 2.04 eV, but from 2.12 to 2.38 eV none does, and only at 2.73 eV do they all. The first polarisation lies along c and the last at 35° from b, 75° apart. In between, the strongest absorption falls back to 0.09 per μm, at 2.22 eV.", "Up to 9 eV, the mean ε₂, smoothed by 0.1 eV, has peaks of 6.4 at 3.2 eV, 5.2 at 5.4 eV and 4.9 at 7.7 eV.", "Light of 589 nm lies above the direct gap, so the index there is the real part of a complex one, which we haven't tested and which can change fast with the wavelength. The mean index rises by 0.1630 from 656 to 486 nm, for an Abbe number of 8.2, which doesn't count, since the crystal absorbs at or near those wavelengths.", "Sunlight (AM1.5G) offers 17.1 mA/cm² above the band gap of 1.90 eV, of which a film 500 nm thick on a mirror, with no reflection at its front, absorbs 8.3 by direct transitions. With only the radiative loss of a perfect absorber with that gap, a film's efficiency would be 12.0%.", "A weaker band lies below the main absorption, and the onset at 1 per μm may be either's.", "The remaining notes are on the crystal's structure and ground state.", "The magnetic order is undecided, since the lowest states are too close to rank with confidence."]}, "run_times": {"this_property": ["HSE06 single point with band energies (16 atoms, 18 k-points, bands at 9 k-points, spin-polarised): 87 s on 32 vCPUs (Intel Xeon).", "r²SCAN+rVV10 single point with independent-particle optics (16 atoms, 80 k-points, 40-point k-mesh for the optics, 220 bands, k·p interpolation between the k-points, spin-polarised): 2.3 min on 16 vCPUs (Intel Xeon).", "r²SCAN+rVV10 single point with independent-particle optics (16 atoms, 80 k-points, 1 k-point for the optics, 47 empty bands, spin-polarised): 2.5 min on 16 vCPUs (Intel Xeon).", "Together these used 2.0 vCPU-hours."]}}